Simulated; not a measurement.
{"formula": "Ag5InSn", "space_group": "C2/c", "property": "relaxed structure and formation energy", "method": {"name": "r²SCAN", "program": "dft", "known_error": "On alloys and other crystals with few anions or none in our tests, it missed measured formation enthalpies by 0.05 eV per atom and volumes by 1.5% on average. Its competing phases and elements may have used any of our builds. Put on one zero, their energies agreed within 0.13 meV per atom in nine of ten, but about one magnetic run in fifty ended in another state."}, "notes": ["A learned potential took the relaxation's first steps, and DFT finished it. No distortion of lower symmetry was looked for, except any that an order of spins or orbitals brings, so the crystal may be unstable against one.", "The values with spin–orbit coupling rest on a further run, with no atom moved. All the others leave it out.", "The hull is built from a list of measured and predicted phases of these elements, in the same method. Most of those were relaxed by a learned potential and then loosely by DFT, which in a few left the potential's cell as it was.", "In our tests the cohesive energies of 22 transition metals missed by 0.4 eV per atom on average, and a compound carries its elements' errors in proportion.", "The states at the Fermi level are averaged over about 0.1 eV.", "A label such as Ag1 counts that element's sites, in the structure's order.", "The formation energy is relative to fcc Ag, tetragonal In and grey Sn.", "Our list of phases has no other structure of this formula, so none was compared.", "r²SCAN puts grey tin, the reference for Sn, about 0.1 eV per atom too far below white tin, the metal (against the real difference in Mehl et al., arXiv:2010.07168). So a metal's formation energy can be about 0.1 eV too high for each Sn atom, as our fit to measured intermetallics also finds, with a wide scatter. That changes its energy above the hull only where elemental Sn is a competing phase."], "values": {"formation_energy_eV_per_atom": 0.008, "energy_above_hull_meV_per_atom": 42, "cohesive_energy_eV_per_atom": 2.85, "band_gap_eV": 0.0, "states_at_fermi_level_per_eV_per_atom": 0.27, "unenhanced_sommerfeld_coefficient_mJ_per_K2_per_mol_of_atoms": 0.63, "density_g_per_cm3": 9.54, "volume_Å3_per_atom": 19.21, "magnetic_order": "none", "formation_energy_with_spin_orbit_eV_per_atom": 0.008, "band_gap_with_spin_orbit_eV": 0.0, "states_at_fermi_level_with_spin_orbit_per_eV_per_atom": 0.27, "dimensions_of_bonding": 3, "is_polar": false, "nearest_neighbours_Å": {"Ag–Ag": 2.85, "Ag–In": 2.85, "Ag–Sn": 2.85}, "neighbours": {"Ag1": "3 In (1 at 2.85 and 2 at 2.95 Å), 8 Ag at 2.85 to 3.25 Å and 2 Sn at 3.37 Å", "Ag2": "2 In at 2.85 and 2.93 Å, 2 Sn at 2.85 and 3.28 Å and 8 Ag at 2.87 to 3.13 Å [distorted anticuboctahedron]", "Ag3": "8 Ag at 2.85 to 3.13 Å, 3 Sn (1 at 2.86, 1 at 2.90 and 1 at 3.30 Å) and 1 In at 2.87 Å [distorted anticuboctahedron]", "In": "9 Ag at 2.85 to 2.95 Å and 2 Sn at 3.57 Å", "Sn": "12 Ag (6 at 2.85 to 2.90 and 6 at 3.28 to 3.37 Å) and 2 In at 3.57 Å"}, "lowest_mixture_of_other_formulas": [{"formula": "Ag5In", "space_group": "C2/m", "share_of_atoms": 0.857, "formation_energy_eV_per_atom": -0.04, "structure_is_from": "Alexandria"}, {"formula": "Sn", "share_of_atoms": 0.143}], "energy_above_that_mixture_meV_per_atom": 42}, "structure": {"cell": {"a": 12.359, "b": 8.051, "c": 5.473, "beta": 98.98}, "sites": [["Ag", "4e", 0, 0.609, 0.25], ["Ag", "8f", 0.1027, 0.0607, 0.6552], ["Ag", "8f", 0.1917, 0.4073, 0.5219], ["In", "4e", 0, 0.2556, 0.25], ["Sn", "4c", 0.25, 0.25, 0]], "relaxed_in": "r²SCAN", "before_relaxation": {"source": "a calculated one from the Alexandria database", "space_group": "C2/c", "cell": {"a": 12.497, "b": 8.169, "c": 5.507, "beta": 98.66}, "sites": [["Ag", "4e", 0, 0.6087, 0.25], ["Ag", "8f", 0.1026, 0.0607, 0.6569], ["Ag", "8f", 0.192, 0.4075, 0.5189], ["In", "4e", 0, 0.2554, 0.25], ["Sn", "4c", 0.25, 0.25, 0]]}}, "notes_on_the_results": {"notes": ["The relaxed crystal is itself among the listed phases, one from Alexandria.", "No lower state came from starting with parallel spins."]}, "run_times": {"relaxation_and_ground_state": ["The learned potential PET-MAD, first guess at the structure, which DFT may not use (14 atoms): 15 s on 4 vCPUs (Intel Xeon).", "r²SCAN single point, 5 runs (14 atoms): from 15 s (147 k-points, light settings) to 50 s (147 k-points, spin-polarised, light settings) on 4 vCPUs, summing to 2.7 min.", "r²SCAN relaxation (14 atoms, 147 k-points, 4 steps): 29 s on 4 vCPUs (AMD EPYC 9R45).", "r²SCAN relaxation (14 atoms, 324 k-points, 5 steps): 30 s on 16 vCPUs (Intel Xeon).", "r²SCAN single point with band energies (14 atoms, 189 k-points, bands at 222 k-points): 83 s on 4 vCPUs (Intel Xeon 6975P-C).", "r²SCAN single point with density of states (14 atoms, 72 k-points, 576-point k-mesh for the density of states): 80 s on 4 vCPUs (Intel Xeon Platinum 8488C).", "r²SCAN+SOC single point with density of states (14 atoms, 72 k-points, 576-point k-mesh for the density of states): 70 s on 16 vCPUs (Intel Xeon 6975P-C).", "Together these used 51 vCPU-minutes."]}}